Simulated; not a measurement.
{"formula": "Ti6Sn2O", "space_group": "P-3m1", "property": "surface energy and work function", "of": {"face": "(0 0 0 1)", "terminations": ["O, with Sn at 1.17 Å beneath it as cut", "Sn, with 3 Ti at 0.08 Å beneath it as cut"]}, "method": {"name": "r²SCAN on a slab", "program": "dft", "known_error": "In our r²SCAN tests on four faces of Fe and Ni, work functions were 0.25 to 1.0 eV too low, and Fe's mean surface energy matched measurement; other magnets' are untested."}, "notes": ["The slab was started in the crystal's magnetic order, and no other was tried at the face.", "The surface stress is rough: in our test on one face of a metal, it went from 0.8 to 1.9 N/m with the mesh and the thickness.", "The cut breaks 19.8 Ti–Sn (2.97 Å), 19.8 Ti–Ti (3.01 Å) and 9.9 Ti–O (2.10 Å) bonds per nm², for the two new faces together.", "The slab's two sides differ, so its energy and stress are their means, and any pair of numbers is in the order of the terminations.", "The slab is bare and stoichiometric. A learned potential (PET-OMat) chose its cut and starting positions, from which r²SCAN relaxed it, with its middle held. A reconstruction may have been missed, and no other thickness was tried.", "The values leave out spin–orbit coupling."], "caution": "The crystal's structure or ground state is in some doubt; see the notes after the results.", "structure": {"cell": {"a": 5.91, "c": 4.783}, "sites": [["Ti", "6i", 0.1644, 0.8356, 0.2615], ["Sn", "2d", "1/3", "2/3", 0.7562], ["O", "1a", 0, 0, 0]], "relaxed_in": "r²SCAN", "starting_structure": "a guess, made by putting other elements into another crystal's structure, and relaxing or resizing it with learned potentials", "slab": {"atoms": 36, "thickness_A": 19.1, "surface_cell": {"a": 5.91, "b": 5.91, "gamma": 120.0}}}, "values": {"mean_surface_energy_J_per_m2": 1.45, "work_function_eV": [4.3, 4.18], "mean_tensile_surface_stress_averaged_over_directions_N_per_m": 0.8, "outer_atoms_move_out_from_slab_middle_A": [{"O": -0.36}, {"Sn": 0.16}]}, "ground_state": {"method": "r²SCAN", "program": "dft", "energy_above_hull_meV_per_atom": 0, "magnetic_order": "antiferromagnetic", "kind_of_order_is_decided_in_this_method": false}, "notes_on_the_results": {"notes": ["Another cut of this face gives 1.47 J/m².", "The remaining notes are on the crystal's structure and ground state.", "The magnetic order is undecided, since the lowest states are too close to rank with confidence. Only some starts reach its moments, and DFT often gives such a metal moments that the real one lacks, so this one's may not be real."]}, "run_times": {"this_property": ["The learned potential PET-OMat, first guess at the structure, which DFT may not use (18 atoms): 12 s on 4 vCPUs (AMD EPYC).", "The learned potential PET-OMat, screening and relaxations of candidate slabs, 4 runs: from 36 s (at most 96 atoms, 1 face) to 1.9 min (at most 118 atoms, 2 faces) on 16 vCPUs, summing to 5.2 min.", "r²SCAN relaxation in a fixed cell, 4 runs (spin-polarised, cell with vacuum): from 2.0 min (36 atoms, 49 k-points, 5 steps) to 8.9 min (72 atoms, 28 k-points, 8 steps) on 16 vCPUs (AMD EPYC), summing to 21 min.", "r²SCAN single point, 8 runs (spin-polarised): from 29 s (18 atoms, 700 k-points) to 8.2 min (54 atoms, 40 k-points, cell with vacuum) on 16 vCPUs (AMD EPYC), summing to 30 min.", "Together these used 15 vCPU-hours.", "These runs were for 4 cuts of its faces together."]}}